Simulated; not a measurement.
{"series": "The ions of Pt(OH)X, in the gas", "what_changes": "the ligand X", "about": "These values are gathered from the members' own records, and the series may have further members that aren't given here. A pair of members is compared in the methods that have both. The methods disagree on it if two put it in opposite orders, each by more than any stated margin, and it's otherwise too close to tell if one is within that margin. Signs are counted likewise. A percentage is null where the mean size is within the margin. Agreement between methods doesn't show that they're right.", "quantities": [{"quantity": "the vertical ionisation energy, in eV", "methods_and_checks": ["Single points in PySCF, in a triple-zeta basis with diffuse functions (quadruple zeta for CCSD(T)), on ωB97X-D3(BJ) structures, with a shared spin–orbit shift and, unless the value is vertical, zero-point energy. A member may never have been made. The check that follows covers only the members that are marked as within it. On 24 measured vertical ionisation energies of transition metals' compounds (d⁰ and d¹⁰ halides and oxides, metallocenes and two carbonyls), ωB97M-V is off by a mean of 0.22 eV (2.3%), which passes the limit of 5% that was set beforehand, as do its trends."], "members": [{"member": "PtCp(OH) (X = Cp)", "ωB97M-V": 8.11, "PBE0-D3(BJ)": 7.98, "r²SCAN-D4": 7.87, "B2GP-PLYP-D3(BJ)": 8.15, "CCSD(T)": 8.25}, {"member": "Pt(OH)2 (X = OH, hydroxo)", "note": "In ωB97M-V, Pt(OH)2⁺ at the neutral's structure is a mixture of spins (⟨S²⟩ is 1.04, against 0.75 for a pure doublet), and no energy is corrected for that. The singlet of Pt(OH)2 lies too close to its triplet to be sure of its spin.", "ωB97M-V": 9.74, "PBE0-D3(BJ)": 9.63, "r²SCAN-D4": 9.49, "B2GP-PLYP-D3(BJ)": 10.07, "CCSD(T)": 9.72}, {"member": "Pt(OH)(acac) (X = acac, acetylacetonato)", "ωB97M-V": 8.3, "PBE0-D3(BJ)": 8.06, "r²SCAN-D4": 7.84, "B2GP-PLYP-D3(BJ)": 8.29}, {"member": "Pt(OH)(hfac) (X = hfac, hexafluoroacetylacetonato)", "ωB97M-V": 9.27, "PBE0-D3(BJ)": 9.06, "r²SCAN-D4": 8.84, "B2GP-PLYP-D3(BJ)": 9.44}, {"member": "Pt(OH)(Me-amd) (X = Me-amd, N,N'-dimethylacetamidinato)", "ωB97M-V": 7.76, "PBE0-D3(BJ)": 7.58, "r²SCAN-D4": 7.39, "B2GP-PLYP-D3(BJ)": 7.92}, {"member": "Pt(OH)(dmap) (X = dmap, 1-dimethylamino-2-propoxo)", "ωB97M-V": 7.81, "PBE0-D3(BJ)": 7.55, "r²SCAN-D4": 7.32, "B2GP-PLYP-D3(BJ)": 7.59}], "agreement": {"margin": 0.05, "all methods": {"on_each_member's_sign": {"agree": 6, "disagree": 0}, "on_each_pair's_order": {"agree": 13, "disagree": 0, "too_close_to_tell": 2}}, "PBE0-D3(BJ) against ωB97M-V": {"on_each_member's_sign": {"agree": 6, "disagree": 0}, "on_each_pair's_order": {"agree": 14, "disagree": 0, "too_close_to_tell": 1}, "mean_difference": -0.188, "mean_absolute_difference_as_percent_of_the_mean_size": 2.2, "mean_absolute_difference_in_changes_between_members_as_percent_of_their_mean_size": 7.7}, "r²SCAN-D4 against ωB97M-V": {"on_each_member's_sign": {"agree": 6, "disagree": 0}, "on_each_pair's_order": {"agree": 13, "disagree": 0, "too_close_to_tell": 2}, "mean_difference": -0.373, "mean_absolute_difference_as_percent_of_the_mean_size": 4.4, "mean_absolute_difference_in_changes_between_members_as_percent_of_their_mean_size": 13.4}, "B2GP-PLYP-D3(BJ) against ωB97M-V": {"on_each_member's_sign": {"agree": 6, "disagree": 0}, "on_each_pair's_order": {"agree": 14, "disagree": 0, "too_close_to_tell": 1}, "mean_difference": 0.0783, "mean_absolute_difference_as_percent_of_the_mean_size": 1.8, "mean_absolute_difference_in_changes_between_members_as_percent_of_their_mean_size": 23.6}, "CCSD(T) against ωB97M-V": {"on_each_member's_sign": {"agree": 2, "disagree": 0}, "on_each_pair's_order": {"agree": 1, "disagree": 0}, "mean_difference": 0.06, "mean_absolute_difference_as_percent_of_the_mean_size": 0.9, "mean_absolute_difference_in_changes_between_members_as_percent_of_their_mean_size": 9.8}}}, {"quantity": "the adiabatic ionisation energy, in eV", "methods_and_checks": ["Single points in PySCF, in a triple-zeta basis with diffuse functions (quadruple zeta for CCSD(T)), on ωB97X-D3(BJ) structures, with a shared spin–orbit shift and, unless the value is vertical, zero-point energy. A member may never have been made. Each ion has the lowest form that any start reached. Other isomers weren't searched for, and may lie lower. The check that follows covers only the members that are marked as within it. On 23 measured adiabatic ionisation energies of transition metals' compounds (small oxides, carbonyls, Cp compounds and three monofluorides), ωB97M-V is off by a mean of 0.22 eV (2.9%), which passes the limit of 5% that was set beforehand, as do its trends."], "members": [{"member": "PtCp(OH) (X = Cp)", "ωB97M-V": 7.34, "PBE0-D3(BJ)": 7.28, "r²SCAN-D4": 7.23, "B2GP-PLYP-D3(BJ)": 7.38, "CCSD(T)": 7.49}, {"member": "Pt(OH)2 (X = OH, hydroxo)", "note": "The singlet of Pt(OH)2 lies too close to its triplet to be sure of its spin. The quartet of Pt(OH)2⁺ lies too close to its doublet to be sure of its spin.", "ωB97M-V": 9.65, "PBE0-D3(BJ)": 9.54, "r²SCAN-D4": 9.42, "B2GP-PLYP-D3(BJ)": 9.49, "CCSD(T)": 9.53}, {"member": "Pt(OH)(acac) (X = acac, acetylacetonato)", "ωB97M-V": 7.87, "PBE0-D3(BJ)": 7.65, "r²SCAN-D4": 7.5, "B2GP-PLYP-D3(BJ)": 7.79}, {"member": "Pt(OH)(hfac) (X = hfac, hexafluoroacetylacetonato)", "ωB97M-V": 8.82, "PBE0-D3(BJ)": 8.61, "r²SCAN-D4": 8.47, "B2GP-PLYP-D3(BJ)": 8.81}, {"member": "Pt(OH)(Me-amd) (X = Me-amd, N,N'-dimethylacetamidinato)", "ωB97M-V": 7.44, "PBE0-D3(BJ)": 7.25, "r²SCAN-D4": 7.09, "B2GP-PLYP-D3(BJ)": 7.58}, {"member": "Pt(OH)(dmap) (X = dmap, 1-dimethylamino-2-propoxo)", "ωB97M-V": 7.23, "PBE0-D3(BJ)": 7.04, "r²SCAN-D4": 6.93, "B2GP-PLYP-D3(BJ)": 7.13}], "agreement": {"margin": 0.05, "all methods": {"on_each_member's_sign": {"agree": 6, "disagree": 0}, "on_each_pair's_order": {"agree": 14, "disagree": 1}}, "PBE0-D3(BJ) against ωB97M-V": {"on_each_member's_sign": {"agree": 6, "disagree": 0}, "on_each_pair's_order": {"agree": 14, "disagree": 0, "too_close_to_tell": 1}, "mean_difference": -0.163, "mean_absolute_difference_as_percent_of_the_mean_size": 2.0, "mean_absolute_difference_in_changes_between_members_as_percent_of_their_mean_size": 6.5}, "r²SCAN-D4 against ωB97M-V": {"on_each_member's_sign": {"agree": 6, "disagree": 0}, "on_each_pair's_order": {"agree": 14, "disagree": 1}, "mean_difference": -0.285, "mean_absolute_difference_as_percent_of_the_mean_size": 3.5, "mean_absolute_difference_in_changes_between_members_as_percent_of_their_mean_size": 10.1}, "B2GP-PLYP-D3(BJ) against ωB97M-V": {"on_each_member's_sign": {"agree": 6, "disagree": 0}, "on_each_pair's_order": {"agree": 15, "disagree": 0}, "mean_difference": -0.0283, "mean_absolute_difference_as_percent_of_the_mean_size": 1.1, "mean_absolute_difference_in_changes_between_members_as_percent_of_their_mean_size": 11.7}, "CCSD(T) against ωB97M-V": {"on_each_member's_sign": {"agree": 2, "disagree": 0}, "on_each_pair's_order": {"agree": 1, "disagree": 0}, "mean_difference": 0.015, "mean_absolute_difference_as_percent_of_the_mean_size": 1.6, "mean_absolute_difference_in_changes_between_members_as_percent_of_their_mean_size": 11.7}}}, {"quantity": "the adiabatic electron affinity, in eV", "methods_and_checks": ["Single points in PySCF, in a triple-zeta basis with diffuse functions (quadruple zeta for CCSD(T)), on ωB97X-D3(BJ) structures, with a shared spin–orbit shift and, unless the value is vertical, zero-point energy. A member may never have been made. Each ion has the lowest form that any start reached. Other isomers weren't searched for, and may lie lower. The check that follows covers only the members that are marked as within it. On 36 measured adiabatic electron affinities of transition metals' compounds (mostly oxides and carbonyls, with only two halides), ωB97M-V is off by a mean of 0.20 eV (9.8%), which passes the limit of 12% that was set beforehand, as do its trends."], "members": [{"member": "PtCp(OH) (X = Cp)", "note": "PtCp(OH)⁻ has 1 stretched or broken Pt–C bond (3.24 Å). So this value isn't comparable with an intact ion's.", "ωB97M-V": 1.61, "PBE0-D3(BJ)": 1.61, "r²SCAN-D4": 1.66, "B2GP-PLYP-D3(BJ)": 1.47, "CCSD(T)": 1.54}, {"member": "Pt(OH)2 (X = OH, hydroxo)", "note": "The singlet of Pt(OH)2 lies too close to its triplet to be sure of its spin.", "ωB97M-V": 2.44, "PBE0-D3(BJ)": 2.38, "r²SCAN-D4": 2.32, "B2GP-PLYP-D3(BJ)": 2.57, "CCSD(T)": 2.62}, {"member": "Pt(OH)(acac) (X = acac, acetylacetonato)", "ωB97M-V": 1.61, "PBE0-D3(BJ)": 1.51, "r²SCAN-D4": 1.52, "B2GP-PLYP-D3(BJ)": 1.61}, {"member": "Pt(OH)(hfac) (X = hfac, hexafluoroacetylacetonato)", "ωB97M-V": 2.6, "PBE0-D3(BJ)": 2.5, "r²SCAN-D4": 2.53, "B2GP-PLYP-D3(BJ)": 2.62}, {"member": "Pt(OH)(Me-amd) (X = Me-amd, N,N'-dimethylacetamidinato)", "note": "Pt(OH)(Me-amd)⁻ has 1 stretched or broken Pt–N bond (4.19 Å). So this value isn't comparable with an intact ion's.", "ωB97M-V": 1.73, "PBE0-D3(BJ)": 1.68, "r²SCAN-D4": 1.75, "B2GP-PLYP-D3(BJ)": 1.68}, {"member": "Pt(OH)(dmap) (X = dmap, 1-dimethylamino-2-propoxo)", "ωB97M-V": 1.11, "PBE0-D3(BJ)": 0.98, "r²SCAN-D4": 0.95, "B2GP-PLYP-D3(BJ)": 1.01}], "agreement": {"margin": 0.05, "all methods": {"on_each_member's_sign": {"agree": 6, "disagree": 0}, "on_each_pair's_order": {"agree": 13, "disagree": 1, "too_close_to_tell": 1}}, "PBE0-D3(BJ) against ωB97M-V": {"on_each_member's_sign": {"agree": 6, "disagree": 0}, "on_each_pair's_order": {"agree": 14, "disagree": 0, "too_close_to_tell": 1}, "mean_difference": -0.0733, "mean_absolute_difference_as_percent_of_the_mean_size": 4.0, "mean_absolute_difference_in_changes_between_members_as_percent_of_their_mean_size": 8.3}, "r²SCAN-D4 against ωB97M-V": {"on_each_member's_sign": {"agree": 6, "disagree": 0}, "on_each_pair's_order": {"agree": 14, "disagree": 0, "too_close_to_tell": 1}, "mean_difference": -0.0617, "mean_absolute_difference_as_percent_of_the_mean_size": 4.6, "mean_absolute_difference_in_changes_between_members_as_percent_of_their_mean_size": 14.8}, "B2GP-PLYP-D3(BJ) against ωB97M-V": {"on_each_member's_sign": {"agree": 6, "disagree": 0}, "on_each_pair's_order": {"agree": 13, "disagree": 0, "too_close_to_tell": 2}, "mean_difference": -0.0233, "mean_absolute_difference_as_percent_of_the_mean_size": 4.0, "mean_absolute_difference_in_changes_between_members_as_percent_of_their_mean_size": 17.5}, "CCSD(T) against ωB97M-V": {"on_each_member's_sign": {"agree": 2, "disagree": 0}, "on_each_pair's_order": {"agree": 1, "disagree": 0}, "mean_difference": 0.055, "mean_absolute_difference_as_percent_of_the_mean_size": 6.2, "mean_absolute_difference_in_changes_between_members_as_percent_of_their_mean_size": 30.1}}}, {"quantity": "the peak of the total cross section for ionisation by electrons, in Å²", "methods_and_checks": ["The binary-encounter-Bethe (BEB) model, on PySCF's Hartree–Fock orbitals with its threshold moved to DFT's ionisation energy, or on G₀W₀'s levels from ωB97X-D3(BJ). Both have core potentials beyond Ne. On 1 measured peak cross section of a transition metal's compound, BEB on Hartree–Fock's levels is off by 0.30 Å² (2.0%), but that is too few to judge."], "members": [{"member": "PtCp(OH) (X = Cp)", "BEB on Hartree–Fock's levels": 18.0, "BEB on G₀W₀'s levels": 21.4}, {"member": "Pt(OH)2 (X = OH, hydroxo)", "note": "The singlet of Pt(OH)2 lies too close to its triplet to be sure of its spin.", "BEB on Hartree–Fock's levels": 8.79, "BEB on G₀W₀'s levels": 10.8}, {"member": "Pt(OH)(acac) (X = acac, acetylacetonato)", "BEB on Hartree–Fock's levels": 21.1, "BEB on G₀W₀'s levels": 25.3}, {"member": "Pt(OH)(hfac) (X = hfac, hexafluoroacetylacetonato)", "BEB on Hartree–Fock's levels": 21.7, "BEB on G₀W₀'s levels": 26.5}, {"member": "Pt(OH)(Me-amd) (X = Me-amd, N,N'-dimethylacetamidinato)", "BEB on Hartree–Fock's levels": 21.5, "BEB on G₀W₀'s levels": 25.8}, {"member": "Pt(OH)(dmap) (X = dmap, 1-dimethylamino-2-propoxo)", "BEB on Hartree–Fock's levels": 23.9, "BEB on G₀W₀'s levels": 28.6}], "agreement": {"BEB on G₀W₀'s levels against BEB on Hartree–Fock's levels": {"on_each_member's_sign": {"agree": 6, "disagree": 0}, "on_each_pair's_order": {"agree": 15, "disagree": 0}, "mean_difference": 3.9, "mean_absolute_difference_as_percent_of_the_mean_size": 20.4, "mean_absolute_difference_in_changes_between_members_as_percent_of_their_mean_size": 20.6}}}, {"quantity": "the mean static electronic polarisability, in Å³", "methods_and_checks": ["ωB97M-V without its VV10 term, in PySCF, with all electrons in x2c-TZVPPall and diffuse functions. The polarisability is the electronic part alone, from the dipole in small static fields. The check that follows covers only the members that are marked as within it. On 16 measured polarisabilities (of hydrides, halides, three metallocenes and OsO4), ωB97M-V is off by a mean of 0.31 Å³ (3.6%), which passes the limit of 6% that was set beforehand, as do its trends."], "members": [{"member": "PtCp(OH) (X = Cp)", "ωB97M-V": 13.8}, {"member": "Pt(OH)2 (X = OH, hydroxo)", "note": "The singlet of Pt(OH)2 lies too close to its triplet to be sure of its spin.", "ωB97M-V": 7.14}, {"member": "Pt(OH)(acac) (X = acac, acetylacetonato)", "ωB97M-V": 17.0}, {"member": "Pt(OH)(hfac) (X = hfac, hexafluoroacetylacetonato)", "ωB97M-V": 17.3}, {"member": "Pt(OH)(Me-amd) (X = Me-amd, N,N'-dimethylacetamidinato)", "ωB97M-V": 16.2}, {"member": "Pt(OH)(dmap) (X = dmap, 1-dimethylamino-2-propoxo)", "ωB97M-V": 17.4}]}]}